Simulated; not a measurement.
{"formula": "Sr2GaTaO6", "space_group": "C2/m", "property": "lattice thermal conductivity", "of": {"temperature_K": 600}, "method": {"name": "the phonons' Boltzmann equation with three-phonon, four-phonon and isotope scattering, and wave-like tunnelling between branches, on forces from r²SCAN", "program": "The DFT code, phono3py 4.13 and FourPhonon 1.3, with our own scripts for the force constants", "known_error": "In our test of r²SCAN near 300 K on 7 crystals with such strongly damped phonons, it was typically a factor of 1.4 from the measured value, and mostly too low."}, "notes": ["The conductivity is a mean over directions, for the perfect lattice as it is at 0 K, whether or not that survives to this temperature.", "The force constants were fitted to the forces in 142 randomly displaced supercells, with Born charges found by perturbation theory with r²SCAN.", "The strongest bonds set the cubic forces' share, which says little of a loosely held atom.", "The carriers' medians are weighted by the heat that each mode carries, and that of the free path needn't be the product of the other two. These medians follow whichever modes still carry the heat, so more scattering can raise them.", "Branches are counted from the lowest at each wavevector.", "The phonons' mesh has 810 wavevectors, and a listed mode's share of the heat is that of all its equivalent wavevectors together. The modes nearest Γ also stand for the longer waves that the mesh misses, so their shares, and those of the lowest frequencies, depend on the mesh. The four-phonon rates are sampled at random, so the lifetime and share of a mode that is scattered mostly that way can be far off.", "Tunnelling between branches is in the conductivity, and is left out of the shares of the heat and of the medians.", "An element's sites are numbered in the order in which the structure lists them.", "Wavevectors q are in the reciprocal axes of the conventional cell.", "The values leave out spin–orbit coupling.", "The remaining notes are on the crystal's structure and ground state.", "In a wide-gap oxide of Ti, V, Nb, Ta, Mo or W, the gap in r²SCAN is typically 0 to 15% below the measured edge of absorption, by our tests."], "caution": "Some of these results are doubtful; see the notes after them.", "values": {"conductivity_W_per_m_K": 2.6, "conductivity_by_axis_W_per_m_K": {"a": 2.6, "b": 2.6, "c": 2.8}, "principal_conductivities_W_per_m_K": [2.5, 2.6, 2.8], "isotopically_pure_conductivity_W_per_m_K": 2.6, "conductivity_in_100_nm_grains_W_per_m_K": 2.5, "conductivity_by_axis_within_one_100_nm_grain_W_per_m_K": {"a": 2.4, "b": 2.5, "c": 2.6}, "frequency_below_which_heat_is_carried_in_100_nm_grains_cm-1": {"50%": 148, "90%": 388}, "percent_of_heat_by_the_lowest_three_branches_in_100_nm_grains": 39, "lattice_thermal_diffusivity_mm2_per_s": 0.83, "isochoric_heat_capacity_MJ_per_m3_K": 3.17, "heat_carriers": {"median_free_path_nm": 1.3, "median_speed_km_per_s": 2.9, "median_lifetime_ps": 0.63, "percent_of_heat_capacity_that_carries_half_the_heat": 7.5}, "frequency_below_which_heat_is_carried_cm-1": {"50%": 132, "90%": 383}, "percent_of_heat_by_frequency_cm-1": {"0 to 100": 44, "100 to 200": 22, "200 to 300": 12, "300 to 400": 14, "400 to 500": 2, "500 to 600": 3, "over 600": 2}, "percent_of_heat_by_branch": {"1": 12, "2": 20, "3": 11, "4": 4, "5": 2, "6": 1, "7 to 30": 50}, "modes_that_carry_the_most_heat": [{"branch": 3, "at": "q = (1/5, 0, −1/9)", "equivalent_wavevectors": 2, "frequency_cm-1": 51, "speed_km_per_s": 6.5, "lifetime_ps": 6.7, "percent_of_heat": 2.5}, {"branch": 3, "at": "q = (0, 0, 1/9)", "equivalent_wavevectors": 2, "frequency_cm-1": 55, "speed_km_per_s": 6.6, "lifetime_ps": 5.2, "percent_of_heat": 2.1}, {"branch": 2, "at": "q = (1/5, 0, 0)", "equivalent_wavevectors": 2, "frequency_cm-1": 32, "speed_km_per_s": 3.6, "lifetime_ps": 14, "percent_of_heat": 1.7}, {"branch": 3, "at": "q = (0, 1/9, 0)", "equivalent_wavevectors": 2, "frequency_cm-1": 44, "speed_km_per_s": 6.5, "lifetime_ps": 4.8, "percent_of_heat": 1.6}, {"branch": 2, "at": "q = (1/5, 1/9, −1/9)", "equivalent_wavevectors": 4, "frequency_cm-1": 39, "speed_km_per_s": 3.6, "lifetime_ps": 8.3, "percent_of_heat": 1.6}, {"branch": 2, "at": "q = (0, 1/9, 1/9)", "equivalent_wavevectors": 4, "frequency_cm-1": 40, "speed_km_per_s": 3.5, "lifetime_ps": 7.9, "percent_of_heat": 1.5}, {"branch": 2, "at": "q = (1/5, 0, −1/9)", "equivalent_wavevectors": 2, "frequency_cm-1": 28, "speed_km_per_s": 3.6, "lifetime_ps": 8.5, "percent_of_heat": 1.0}, {"branch": 2, "at": "q = (0, 1/9, 0)", "equivalent_wavevectors": 2, "frequency_cm-1": 24, "speed_km_per_s": 3.9, "lifetime_ps": 8.0, "percent_of_heat": 0.9}], "heat_capacity_weighted_anharmonic_linewidth_percent_of_frequency": 7.0, "cubic_forces_at_classical_thermal_displacements_percent_of_harmonic": 20, "four_phonon_percent_of_heat_carrying_phonons_scattering": 24, "tunnelling_percent_of_conductivity": 30}, "structure": {"cell": {"a": 9.651, "b": 5.574, "c": 5.592, "beta": 125.39}, "sites": [["Sr", "4i", 0.2503, 0, 0.7515], ["Ga", "2a", 0, 0, 0], ["Ta", "2d", 0, 0.5, 0.5], ["O", "4i", 0.25, 0, 0.2885], ["O", "8j", 0.0197, 0.25, 0.7695]], "relaxed_in": "r²SCAN", "starting_structure": "a calculated one from the Alexandria database"}, "ground_state": {"method": "r²SCAN", "program": "dft", "energy_above_hull_meV_per_atom": 0, "magnetic_order": "none"}, "notes_on_the_results": {"notes": ["The direction of the lowest principal value lies 1° from the normal to b and c.", "The conductivity would be 26% higher without four-phonon scattering, and 2% lower in the relaxation-time approximation.", "Our own correction for the longest sound waves, which phono3py's mesh samples poorly, gives 6% of the conductivity.", "The grains' walls are taken to scatter every phonon. The conductivity in grains includes 0.80 W/(m K) of tunnelling, which was calculated again with the walls' scattering added to the modes' widths. The values by axis within one grain include tunnelling.", "Tunnelling isn't calculated again for the mean values without four-phonon scattering and with one isotope of each element, but is held at 0.80 W/(m K).", "By the fitted force constants, the lowest optical mode at Γ is 41 cm⁻¹, with 100% of its kinetic energy on O (99% on O2); and the lowest mode of the waves that double the cell, at the zone-boundary point q = (1, 0, 0), is 38 cm⁻¹, with 71% of its kinetic energy on O (71% on O2) and 29% on Sr. Under 40 cm⁻¹ the fit can be off by tens of cm⁻¹, and can hide a weak instability. A mode can be low because its atoms are heavy, so these shares needn't show which atom is held most loosely.", "At 600 K its phonons are strongly damped. Heat then also shifts their frequencies, which is left out, and can change the value by a third or more.", "A separate calculation of its harmonic spectrum, by frozen waves, found no imaginary mode at its own wavevectors."]}, "run_times": {"this_property": ["Drawing of randomly displaced supercells: 2 s on 4 vCPUs (AMD EPYC).", "r²SCAN single point, 122 runs: from 13 s (30 atoms, 12 k-points) to 40 s (40 atoms, 12 k-points) on 4 vCPUs (Intel Xeon), summing to 52 min.", "r²SCAN single point, 24 runs (50 atoms): from 5 s to 17 s (both of those: 9 k-points) on 16 vCPUs, summing to 3.4 min.", "r²SCAN DFPT permittivity and Born charges with their ground state (10 atoms, 4×4×4 k-mesh, further k-points of its own for the field's response): 13 s on 16 vCPUs (Intel Xeon).", "phono3py and FourPhonon, phonon Boltzmann transport with three-phonon scattering and randomly sampled four-phonon processes, after a fit of force constants to given forces (10 atoms, 810 three-phonon q-points): 4.0 min on 16 vCPUs (Intel Xeon).", "Together these used 5.5 vCPU-hours."]}}